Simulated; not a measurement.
{"formula": "Rb2VCl4F", "space_group": "P4/mmm", "property": "refractive index and optical absorption", "method": {"name": "r²SCAN+U+rVV10 by independent particles, moved to HSE06's gap, without excitons, local fields, phonons or spin–orbit coupling", "program": "dft", "known_error": "We have no test on magnets, and in our tests on 54 other crystals with direct gaps over 1.2 eV, it missed the refractive index measured below the gap by 3% on average."}, "notes": ["In a magnet one shift for all transitions is crude, and those within an ion's own shell, which colour many such crystals, are missing. Its magnetic order, with its orbitals, has less symmetry than the given structure, and so adds to any difference between polarisations. Domains, or warmth, would average that part out.", "The onsets share the error of HSE06's gap. In our tests on 44 magnetic insulators of 3d metals, HSE06 missed the measured gap, mostly an edge of absorption, by 0.7 eV on average, and was usually too wide.", "The remaining notes are on the crystal's structure and ground state.", "In our tests on five chlorides and bromides, the gap in r²SCAN with a U was up to 1.5 eV too narrow. We have tested no fluoride, whose gap may be several eV too narrow.", "r²SCAN+U+rVV10 can choose the wrong magnetic order, or give one to a crystal that really has none."], "caution": "Some of these results are doubtful; see the notes after them.", "values": {"refractive_index_at_long_wavelengths": 1.63, "electronic_permittivity": 2.67, "refractive_index_at_589_nm": 1.66, "refractive_index_at_589_nm_by_polarisation": {"across c": 1.69, "along c": 1.59}, "birefringence_at_long_wavelengths": 0.091, "birefringence_at_589_nm": 0.102, "abbe_number": 36, "onset_of_direct_absorption_at_1_per_μm_eV": 4.29, "onset_above_band_gap_eV": 1.07, "onset_of_direct_absorption_at_10_per_μm_eV": 4.73, "direct_absorption_at_589_nm_per_μm": 0, "efficiency_of_an_ideal_solar_cell_0.5_μm_thick_by_direct_absorption_percent": 0.0}, "structure": {"cell": {"a": 7.422, "c": 3.971}, "sites": [["Rb", "2e", 0, 0.5, 0.5], ["V", "1a", 0, 0, 0], ["Cl", "4j", 0.2276, 0.2276, 0], ["F", "1b", 0, 0, 0.5]], "relaxed_in": "r²SCAN+U+rVV10 (U = 1 eV on V)", "starting_structure": "a calculated one, made by putting other elements into a structure from the Materials Project or the Crystallography Open Database and relaxing it with the learned potential PET-OMat"}, "ground_state": {"method": "r²SCAN+U+rVV10", "program": "dft", "energy_above_hull_meV_per_atom": 1, "magnetic_order": "antiferromagnetic"}, "notes_on_the_results": {"notes": ["Every transition is moved up by 1.55 eV, which makes the least direct gap 3.23 eV, as in HSE06. That is also its band gap, to within 0.02 eV.", "The transition across r²SCAN+U+rVV10's least direct gap is forbidden or nearly so: its Kane energy 2|p|²/m is under 0.01 eV. No transition at that point up to 3.0 eV higher has a mean Kane energy of 1 eV.", "Direct absorption that is under 1 per μm, but can still matter in a thick piece, begins at the least direct gap of 3.23 eV.", "Some polarisation reaches 1 per μm at 4.27 eV, and at 4.56 eV all of them do, a spread of 0.29 eV. By axis, it is first reached at 4.28 eV across c and 4.55 eV along c.", "Up to 10 eV, the mean ε₂, smoothed by 0.1 eV, has peaks of 0.68 at 4.7 eV, 1.5 at 6.4 eV, 3.0 at 7.4 eV and 1.6 at 8.3 eV.", "The order of its spins splits polarisations that the given structure makes alike, so the spread of the onsets is unsure, and the birefringence may owe something to that order."]}, "run_times": {"this_property": ["HSE06 single point with band energies (16 atoms, 20 k-points, bands at 3 k-points, spin-polarised): 34 s on 16 vCPUs (AMD EPYC).", "r²SCAN+U+rVV10 single point with independent-particle optics (16 atoms, 96 k-points, 48-point k-mesh for the optics, 155 bands, k·p interpolation between the k-points, spin-polarised): 69 s on 16 vCPUs (AMD EPYC).", "r²SCAN+U+rVV10 single point with independent-particle optics (16 atoms, 96 k-points, 1 k-point for the optics, 40 empty bands, spin-polarised): 81 s on 16 vCPUs (AMD EPYC).", "Together these used 49 vCPU-minutes."]}}